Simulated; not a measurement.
{"property": "adsorption energy", "adsorbate": "HCl", "adsorbate_name": "hydrogen chloride", "adsorbate_formula": "HCl", "surface": "a free monolayer of MoSe₂", "series": ["Adsorption of the hydrides of Si, P, S and Cl on a free monolayer of MoSe₂, changing the element", "Adsorption of the hydrogen halides on a free monolayer of MoSe₂, changing the halogen", "Adsorption of HCl on layered materials, changing the material"], "definition": "The energy of the slab with one adsorbate, less those of the relaxed clean slab and the free adsorbate, so that a negative one means binding. It has no zero-point, thermal or spin–orbit term.", "method": "Plane-wave PAW DFT, with a dipole correction and Gaussian smearing of 0.01 eV, extrapolated to none. r²SCAN+rVV10 relaxed the slabs at a cutoff of 570 eV with a shifted 2×2 mesh. rev-vdW-DF2, RPBE-D3, HSE06-D3 and ωB97M-V are self-consistent single points on those structures, at 510 eV (570 for ωB97M-V). D3 is the dftd3 library's, with zero damping for RPBE and Becke–Johnson damping for HSE06. The free adsorbate is in a box, at Γ. The DFT code's cutoffs are the middle of a smooth edge, and its single points have its search for lower electronic states. The slab's runs have no spin, and that with the adsorbate was tested for a magnetic state.", "slab": "The sheet has the bulk crystal's lattice, and one atom is held so that it can't drift. Its cell has 32 Se and 16 Mo, and one adsorbate on one side, which is 0.66 per nm².", "search": "The learned potential PET-MAD with D3 proposed poses from 80 starts and 24 further moves. DFT took a few steps in 10 trials, and went on to relax 4. The search was for the whole molecule, and didn't look for its reactions, whose products may lie much lower. Starts were put in contact, so a barrier may lie between the gas and a structure here.", "known_errors": "Against 9 measured energies of hydrocarbons, N₂ and CO on graphite or graphene, r²SCAN+rVV10 passed our check. It missed them by 0.01 eV on average (3% of their mean), and changes between like cases by 0.02 eV (7%). The other methods' errors in the energies were 6% in rev-vdW-DF2 and 6% in RPBE-D3. None of those adsorbates had Cl, so this case counts as unchecked. In 76 adsorptions of molecules on silicon and, less often, its oxide and nitride, mostly weak ones, the mean differences from our values corrected to CCSD(T) were 8% (0.05 eV) for r²SCAN+rVV10, 10% for rev-vdW-DF2, 12% for ωB97M-V, 15% for RPBE-D3 and 17% for HSE06-D3. In 70 random cases, two searches that were at least as thorough as this one differed by over 0.05 eV in five (by up to 1.2 eV, or about 50%), and in a sixth only one of them found a minimum with the molecule whole. So a lower structure is missed in a few per cent or more. In 25 cases, 1.3 to 2 times the area moved the energy by 0.02 eV on average (1%), and 0.19 at most. In 27 cases on nine crystalline faces, a slab half as thick again moved it by 0.01 eV on average (1%) and 0.08 at most, but on rutile TiO₂(110) the thickness moved it by up to 0.3 eV (12%).", "adsorption_energy_eV": {"r²SCAN+rVV10": -0.17, "rev-vdW-DF2": -0.16, "RPBE-D3": -0.19, "HSE06-D3": -0.24, "ωB97M-V": -0.16}, "agreement": "The 5 functionals agree on the sign. They span 0.08 eV, or 47% of r²SCAN+rVV10's value.", "in_r²SCAN+rVV10": {"geometry": {"about": "A bond here is a distance within 0.4 Å of the sum of two covalent radii, or 0.3 Å with H.", "binding": "No atom of it is within bonding distance of the surface. It donates 1 hydrogen bond.", "hydrogen_bonds_ang": [{"adsorbate Cl–H···Se": 2.54}], "height_of_its_lowest_Cl_over_the_outermost_Se_ang": 3.39, "its_most_changed_bonds_free_and_adsorbed_ang": {"Cl–H": [[1.278, 1.289]]}, "largest_move_in_the_slab_but_for_H_ang": {"Se": 0.01}, "shortest_distance_to_its_periodic_images_ang": 12.6}, "parts_of_the_energy_eV": {"straining_the_slab": 0.0, "straining_the_adsorbate": 0.0, "joining_the_two_in_those_shapes": -0.17}, "rVV10's_term_within_the_whole_eV": -0.09, "bader_charges_e": {"net_on_the_adsorbate's_atoms": -0.03, "at_its_closest_bonds_before_and_after": {"adsorbate H": [0.29, 0.29], "surface Se (which had bonds to 3 Mo)": [-0.54, -0.57]}}, "dipole_of_the_free_adsorbate_debye": 1.12, "shift_of_the_vacuum_level_on_adsorption_eV": 0.25, "vibrations": {"about": "Harmonic and unscaled. The slab is fixed. Modes against the surface are rough, and those under 100 cm⁻¹ aren't listed.", "free_per_cm": [2974], "adsorbed_per_cm": [2795, 236, 216], "change_of_zero_point_energy_on_adsorption_eV": 0.02}, "other_relaxed_structures": [{"binding": "No atom of it is within bonding distance of the surface, and it has no ordinary hydrogen bond.", "energy_from_the_same_zero_eV": -0.13}], "structure": {"about": "In Å, from the slab's nearest atom, with z along the outward normal.", "cell_ang": [[13.222, 0.0, 0.0], [-6.611, 11.45, 0.0], [0.0, 0.0, 20.0]], "adsorbate": ["Cl 1.45 0.88 3.40", "H 0.80 0.48 2.36"], "nearest_atoms_of_the_slab": ["Se 0.00 0.00 0.00", "Se 1.66 2.87 0.01", "Se 3.31 0.00 0.01", "Mo 1.66 0.96 -1.65", "Se -1.65 2.87 0.01", "Se 1.66 -2.86 0.01", "Mo -1.66 0.96 -1.65", "Mo 0.00 -1.91 -1.65", "Se -3.31 0.00 0.01", "Se -1.65 -2.86 0.01"]}}, "orbital_levels_from_the_vacuum_eV": {"about": "A thin slab's edges differ from a thick crystal's, and may be those of either face. An empty level within 1.2 eV of the vacuum is left out.", "r²SCAN+rVV10": {"clean_slab_over_the_whole_zone": {"highest_filled": -5.58, "lowest_empty": -4.02}, "free_adsorbate": {"highest_filled": -8.34}, "with_the_adsorbate_on_the_mesh": {"highest_filled": -5.88, "lowest_empty": -4.22, "shares_of_those_on_the_adsorbate": [0.0, 0.0]}}, "HSE06": {"clean_slab_over_the_whole_zone": {"highest_filled": -5.73, "lowest_empty": -3.82}, "free_adsorbate": {"highest_filled": -9.09}, "with_the_adsorbate_on_the_mesh": {"highest_filled": -6.03, "lowest_empty": -4.02, "shares_of_those_on_the_adsorbate": [0.0, 0.0]}}}, "runs_below": "They are those on the slab with its adsorbate, and any that ran out of memory. The references' had like inputs, and are left out with their warnings. The first steps were stopped after six on purpose, which the DFT code can call a failure.", "run_times": ["search for poses with the learned potential PET-MAD-S 1.6.0 and D3 (50 atoms): 166 s on 16 vCPUs (Intel Xeon).", "r²SCAN+rVV10 first steps from several poses in the DFT code, 3 runs (50 atoms): 279 to 749 s each on 8 vCPUs (AMD EPYC).", "r²SCAN+rVV10 relaxation, 4 runs (50 atoms): 77 to 282 s each on 8 vCPUs (AMD EPYC, Intel Xeon).", "r²SCAN+rVV10 forces at displaced structures, for vibrations, in the DFT code (50 atoms): 1,215 s on 8 vCPUs (AMD EPYC).", "r²SCAN+rVV10 single point, 3 runs (50 atoms): 762 to 979 s each on 8 vCPUs (AMD EPYC).", "rev-vdW-DF2 and RPBE single points (50 atoms): 78 s on 8 vCPUs (AMD EPYC).", "HSE06 single point (50 atoms): 21 s on one H200.", "ωB97M-V single point (50 atoms): 45 s on one H200."]}